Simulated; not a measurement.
{"formula": "NaBN2H6", "space_group": "P2_1/c", "property": "band gap under pressure", "method": {"name": "r²SCAN, from cells of slightly less and more volume with the shape and atoms relaxed, at 0 K", "program": "dft", "known_error": "In our tests of r²SCAN on nine mostly stiff crystals without moments, the gap's dE/d ln V was on average 1.0 eV from the measured one and its dE/dP 7 meV per GPa, though a soft crystal's error per GPa can be many times that."}, "notes": ["The remaining notes are on the crystal's structure and ground state.", "The gap in r²SCAN is typically 20 to 30% too narrow, by our tests."], "values": {"gap_slope_with_pressure_meV_per_GPa": 137, "gap_slope_with_log_volume_eV": -2.25, "least_direct_gap_slope_with_log_volume_eV": -2.42, "hydrostatic_bulk_modulus_GPa": 16.4}, "structure": {"cell": {"a": 5.032, "b": 7.804, "c": 10.152, "beta": 116.59}, "sites": [["Na", "4e", 0.1423, 0.0921, 0.3278], ["B", "4e", 0.1556, 0.737, 0.9589], ["N", "4e", 0.0693, 0.6936, 0.5756], ["N", "4e", 0.3103, 0.6005, 0.692], ["H", "4e", 0.0652, 0.1775, 0.6453], ["H", "4e", 0.0989, 0.1074, 0.9686], ["H", "4e", 0.2671, 0.6498, 0.4117], ["H", "4e", 0.3427, 0.6228, 0.0126], ["H", "4e", 0.4298, 0.6872, 0.7713], ["H", "4e", 0.452, 0.5575, 0.652]], "relaxed_in": "r²SCAN", "starting_structure": "a measured one from the Crystallography Open Database"}, "ground_state": {"method": "r²SCAN", "program": "dft", "energy_above_hull_meV_per_atom": 218, "band_gap_eV": 4.88, "magnetic_order": "none"}, "notes_on_the_results": {"notes": ["With 2% less and more volume (steps of 0.02 in ln V), and the shape and atoms relaxed, the pressure changes by +0.35 and −0.31 GPa, which is a bulk modulus of 16.4 GPa. Each 1% of volume changes a by 0.62%, b by 0.26% and c by 0.20%, and the angles too.", "The r²SCAN gap changes by +45 meV when squeezed and by −45 meV when stretched, so dE/d ln V is −2.25 eV and dE/dP is 137.1 meV per GPa.", "The least direct gap changes by +49 meV when squeezed and by −48 meV when stretched, so its dE/d ln V is −2.42 eV and its dE/dP is 147.3 meV per GPa."]}, "run_times": {"this_property": ["r²SCAN relaxation in a fixed cell, 9 runs (40 atoms, 112 k-points): from 14 s (2 steps) to 73 s (8 steps) on 16 vCPUs, summing to 4.6 min.", "r²SCAN single point with band energies, 3 runs (40 atoms, 36 k-points): from 9 s (bands at 60 k-points) to 12 s (bands at 49 k-points) on 16 vCPUs (AMD EPYC), summing to 33 s.", "Together these used 82 vCPU-minutes."]}}